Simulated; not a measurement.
{"film": "amorphous Si₂N₂O", "gas": "HCl", "bond": "Si–O", "reaction": "Si–O + HCl → Si–Cl + H–O", "method": "Plane-wave PAW DFT in VASP 6.6.1, at Γ, in fixed periodic cells with one molecule and no spin. The learned potential PET-MAD, with D3(BJ), proposed paths from each bond's roomiest sides, chose the bonds that DFT repeats, and chose the optimiser's steps. r²SCAN+rVV10 converged every minimum and saddle on its own forces at 400 eV, and relaxed down both sides of each saddle. Vibrations, and the energies that an outcome or a doubt quotes, are also at those settings. The other energies are single points at those structures, at 600 eV and with harder PAW datasets for most non-metals, in r²SCAN+rVV10, r²SCAN, rev-vdW-DF2 and PBE0-D3(BJ), of which the last three may prefer other structures. The top and the products were also tried as a triplet and with opposed spins, in r²SCAN+rVV10.", "cells": "The film is modelled by 6 periodic cells, with no surface, which were chosen from 32 for a low energy, a wide gap and few dangling bonds. First the learned potential PET-MAD-S 1.6 quenched 1 from the melt at a median of about 60 K/ps, with springs to keep hot anions from pairing; learned NEP potentials quenched 5 from the melt at a median of about 4 K/ps and a chosen density, with springs against gas molecules, and the learned PET-MAD-S 1.6 annealed those. r²SCAN, in an earlier build of our DFT code, then aged each by keeping whichever of over 100 local disturbances lowered it, and r²SCAN+rVV10 relaxed it to zero stress. This record uses 3 of them, with their atoms relaxed again in VASP.", "atoms_in_a_cell": {"N": 44, "O": 22, "Si": 44}, "check_against_measurements": "These reactions missed our check against the literature, which is thin, and covers only H₂O and H₂ at Si–O, Ge–O, Si–Si and Si–N. With zero-point energies, r²SCAN+rVV10's lowest energies of reaction were 0.5 to 1.6 eV under four measured enthalpies, in silica, a sodium silicate and amorphous silicon, with one sign right. That mean error of 1.1 eV, or 530% of their size, misses both our first mark of 35% and the looser 0.3 eV that replaced it. Looking afterwards, we found each measured value between our lowest and typical ones, so these quickly made cells' most strained bonds are probably weaker than those that such measurements see. Only two of three measured orders were right, as H₂ came out harder to free from silicon than from its nitride. Two barriers met their mark of 25% on average, which says little: H₂'s release from silicon was 36% too high, and SiO₂'s typical barrier for H₂O matched a value that a model only extrapolates from the growth of cracks.", "known_errors": "In 14 such reactions of small molecules, all four functionals put the top too low against CCSD(T), by 0.16 to 0.23 eV on average (12 to 18%). So their agreement doesn't bound the error, and a rate may be 10³ to 10⁴ times too high at 25 °C, though tunnelling would raise the true one. Their energies of reaction were 0.03 to 0.05 eV off (4 to 8%). At 26 bonds in films, none of them a sulphide or selenide, our second DFT code agreed in r²SCAN+rVV10 to about 0.01 eV (1 to 2%). So did a 2×2×2 mesh, but for In₂O₃ and silicon's Si–Si, where it was 0.05 to 0.08 eV higher (3 to 13%). The search can miss the molecule's lowest pose near a bond, which leaves a barrier too low. The rest is by the learned potential. In a cell twice as wide, tops moved by 0.05 eV on average (3%) and products by 0.08 eV (13%), mostly down. The choice of random bonds leaves a typical value unsure by about 0.2 eV (11% of a top, and 27% of an energy of reaction), and a lowest value depends on these cells' few most strained bonds. In eight cases of silicon's compounds with no metal, a search with twice the effort moved no lowest or median top or energy of reaction by over 0.07 eV (7% of their mean size).", "definitions": "The molecule H–Y splits across one of the film's bonds M–X, to give M–Y and X–H. Here M is Si, X is O, and Y is the molecule's Cl. Energies over the free gas include the strain of making room in a cell of fixed volume, which a surface would spare, and which can outweigh the bonds' own energies in a dense film or for a large molecule. The molecule reacts alone, inside the film. A second molecule, a surface, a charge or a radical can lower the barrier greatly. Other reactions, as where H goes to an atom that isn't bonded to M, weren't searched, and may be easier or end lower. These products too may lie lower once they have moved further apart. The top is the path's highest saddle, and the barrier counts from the lowest minimum found before it, which is usually the intact molecule near the bond or bound to M. Its way through the film to that minimum isn't included, and may be the slower step. The potential also proposed other forms of the molecule and of the products near the path's two ends, and the ways between those and the path weren't followed. The energy of reaction is that of the products' lowest form found. Where the film relaxed lower once the gas was taken away, energies count from that. Rates are for one bond, by harmonic transition-state theory, with no tunnelling or back reaction. Only the molecule, M, X and X's own H vibrate, none more softly than 60 cm⁻¹. A prefactor goes with the barrier as given, and so holds the zero-point term. The rate at 1 bar is the rate once there times the chance that a molecule is there, in equilibrium with an ideal gas, and free energies have each gas at 1 bar. The film needn't last at these temperatures.", "search": "The cells have 133 such bonds. The potential searched 24 at random, and 24 more whose tops or products were their cell's lowest in a quicker look at the rest. At the random ones it found a saddle at 9, products that didn't last at 7, the molecule splitting at another bond first at 4, no path at 2, the molecule falling apart once it was put there at 1 and other bonds reacting too or instead at 1. Those counts aren't DFT's.", "summary_eV": {"the lowest top over the free gas": {"r²SCAN+rVV10": 0.33, "r²SCAN": 0.71, "rev-vdW-DF2": 0.39, "PBE0-D3(BJ)": 0.33, "note": "Of the 5 bonds studied, the molecule splits at another bond first at 1. By the potential, the molecule splits at another bond first at 4 of 24 random bonds, so it may have easier ways to react. M and X stay bonded."}, "the barrier at the bond with the lowest top": {"r²SCAN+rVV10": 0.39, "r²SCAN": 0.39, "rev-vdW-DF2": 0.38, "PBE0-D3(BJ)": 0.4, "note": "Of the 5 bonds studied, the molecule splits at another bond first at 1. By the potential, the molecule splits at another bond first at 4 of 24 random bonds, so it may have easier ways to react. M and X stay bonded."}, "the lowest energy of reaction": {"r²SCAN+rVV10": -0.33, "r²SCAN": 0.04, "rev-vdW-DF2": -0.24, "PBE0-D3(BJ)": -0.4, "note": "M and X stay bonded."}, "a typical top over the free gas": {"r²SCAN+rVV10": 3.08, "r²SCAN": 3.46, "rev-vdW-DF2": 2.95, "PBE0-D3(BJ)": 2.93, "note": "It's over 2 bonds. The potential found a path of this reaction's own at only 10 of 24 random bonds. Of the 3 typical bonds studied, the molecule splits at another bond first at 1. M and X stay bonded at 1 of them."}, "a typical barrier": {"r²SCAN+rVV10": 2.12, "r²SCAN": 2.12, "rev-vdW-DF2": 1.96, "PBE0-D3(BJ)": 2.06, "note": "It's over 2 bonds. The potential found a path of this reaction's own at only 10 of 24 random bonds. Of the 3 typical bonds studied, the molecule splits at another bond first at 1. M and X stay bonded at 1 of them."}, "a typical energy of reaction": {"r²SCAN+rVV10": 1.42, "r²SCAN": 1.79, "rev-vdW-DF2": 1.37, "PBE0-D3(BJ)": 1.28, "note": "It's over 3 bonds. The potential found a path of this reaction's own at only 10 of 24 random bonds. M and X stay bonded at 1 of them."}}, "methods_agree_on": {"the sign of the lowest energy of reaction": false, "the sign of a typical energy of reaction": true, "the order of the bonds' tops": true, "the order of their energies of reaction": true}, "bonds": [{"cell": 1, "atoms_M_and_X": [74, 60], "chosen_for": "a low top", "outcome": "The path has one saddle. The barrier counts from another minimum of the molecule's, which lies 0.15 eV under the path's start. M and X stay bonded in the products.", "over_the_free_gas_and_the_bare_film_eV": {"before the top": {"r²SCAN+rVV10": -0.06, "r²SCAN": 0.31, "rev-vdW-DF2": 0.01, "PBE0-D3(BJ)": -0.08}, "top": {"r²SCAN+rVV10": 0.8, "r²SCAN": 1.17, "rev-vdW-DF2": 0.82, "PBE0-D3(BJ)": 0.78}, "products": {"r²SCAN+rVV10": 0.0, "r²SCAN": 0.38, "rev-vdW-DF2": 0.06, "PBE0-D3(BJ)": -0.07}}, "barrier_eV": {"r²SCAN+rVV10": 0.86, "r²SCAN": 0.86, "rev-vdW-DF2": 0.81, "PBE0-D3(BJ)": 0.86}, "r²SCAN+rVV10": {"zero-point_energies_to_add_eV": {"before the top": 0.06, "top": -0.01, "products": 0.15}, "top's_imaginary_wavenumber_with_the_rest_of_the_film_held_per_cm": 700, "bare_film": {"M's_neighbours_Å": "O 1.62, O 1.63, O 1.63, N 1.75", "X's_neighbours_Å": "Si 1.63, Si 1.65", "angles_at_X_from_M_degrees": [122], "distances_Å": {"M–X": 1.63}, "Bader_charges": {"M": 3.19, "X": -1.63}, "gap_at_Γ_eV": {"r²SCAN+rVV10": 4.11, "PBE0-D3(BJ)": 5.91}}, "before the top": {"distances_Å": {"M–X": 1.63, "M–Y": 3.28, "Y–H": 1.32, "X–H": 3.49}, "Bader_charges": {"M": 3.19, "X": -1.63, "Y": -0.43, "H": 0.41}, "Y's_neighbours_Å": "H 1.32", "gap_at_Γ_eV": {"r²SCAN+rVV10": 4.16, "PBE0-D3(BJ)": 5.94}}, "top": {"distances_Å": {"M–X": 1.75, "M–Y": 2.54, "Y–H": 1.5, "X–H": 1.27}, "Bader_charges": {"M": 3.15, "X": -1.56, "Y": -0.56, "H": 0.53}, "gap_at_Γ_eV": {"r²SCAN+rVV10": 4.11, "PBE0-D3(BJ)": 5.88}}, "products": {"distances_Å": {"M–X": 1.93, "M–Y": 2.11, "Y–H": 2.5, "X–H": 0.99}, "Bader_charges": {"M": 3.14, "X": -1.53, "Y": -0.74, "H": 0.68}, "Y's_neighbours_Å": "Si 2.11", "gap_at_Γ_eV": {"r²SCAN+rVV10": 4.12, "PBE0-D3(BJ)": 5.9}}, "atoms_about_M_at_the_top_Å": "Si(M) 0.00 0.00 0.00; O -0.96 -0.31 -1.28; O -1.09 -0.40 1.16; O(X) 1.35 -0.38 1.05; N 0.46 1.61 -0.56; H(H) 1.63 -1.39 0.33; Cl(Y) 1.18 -2.05 -0.93; Si -2.33 0.67 1.27; Si 1.32 1.25 -2.07; Si -2.52 -0.69 -1.28; N -1.69 2.23 1.01; Si 1.32 -0.40 2.72; N 0.05 0.57 3.38; N 1.14 -1.97 3.43; O 3.85 -1.47 0.17; Si 3.94 -0.71 -1.24; N 2.97 -0.28 3.26; O -0.32 -4.47 -0.17", "rates": {"25 °C": {"log10_prefactor_per_s": 13.9, "log10_rate_once_there_per_s": -0.6, "log10_rate_at_1_bar_per_s": -7.9, "its_range_over_the_methods": [-14.2, -7.7], "free_energy_of_reaction_eV": 0.6}, "400 °C": {"log10_prefactor_per_s": 13.3, "log10_rate_once_there_per_s": 6.9, "log10_rate_at_1_bar_per_s": -0.6, "its_range_over_the_methods": [-3.4, -0.5], "free_energy_of_reaction_eV": 1.19}, "900 °C": {"log10_prefactor_per_s": 13.2, "log10_rate_once_there_per_s": 9.5, "log10_rate_at_1_bar_per_s": 2.1, "its_range_over_the_methods": [0.5, 2.2], "free_energy_of_reaction_eV": 1.96}}}}, {"cell": 1, "atoms_M_and_X": [74, 63], "chosen_for": "a low top and low products", "outcome": "The path has one saddle. The barrier counts from another minimum of the molecule's, which lies 0.03 eV under the path's start. M and X stay bonded in the products.", "over_the_free_gas_and_the_bare_film_eV": {"before the top": {"r²SCAN+rVV10": -0.06, "r²SCAN": 0.31, "rev-vdW-DF2": 0.01, "PBE0-D3(BJ)": -0.08}, "top": {"r²SCAN+rVV10": 0.33, "r²SCAN": 0.71, "rev-vdW-DF2": 0.39, "PBE0-D3(BJ)": 0.33}, "products": {"r²SCAN+rVV10": -0.33, "r²SCAN": 0.04, "rev-vdW-DF2": -0.24, "PBE0-D3(BJ)": -0.4}}, "barrier_eV": {"r²SCAN+rVV10": 0.39, "r²SCAN": 0.39, "rev-vdW-DF2": 0.38, "PBE0-D3(BJ)": 0.4}, "r²SCAN+rVV10": {"zero-point_energies_to_add_eV": {"before the top": 0.06, "top": 0.04, "products": 0.16}, "top's_imaginary_wavenumber_with_the_rest_of_the_film_held_per_cm": 9, "bare_film": {"M's_neighbours_Å": "O 1.62, O 1.63, O 1.63, N 1.75", "X's_neighbours_Å": "Si 1.63, Si 1.67", "angles_at_X_from_M_degrees": [120], "distances_Å": {"M–X": 1.63}, "Bader_charges": {"M": 3.19, "X": -1.62}, "gap_at_Γ_eV": {"r²SCAN+rVV10": 4.11, "PBE0-D3(BJ)": 5.91}}, "before the top": {"distances_Å": {"M–X": 1.62, "M–Y": 3.28, "Y–H": 1.32, "X–H": 2.91}, "Bader_charges": {"M": 3.19, "X": -1.63, "Y": -0.43, "H": 0.41}, "Y's_neighbours_Å": "H 1.32", "gap_at_Γ_eV": {"r²SCAN+rVV10": 4.16, "PBE0-D3(BJ)": 5.94}}, "top": {"distances_Å": {"M–X": 1.74, "M–Y": 2.84, "Y–H": 1.66, "X–H": 1.1}, "Bader_charges": {"M": 3.17, "X": -1.57, "Y": -0.65, "H": 0.61}, "gap_at_Γ_eV": {"r²SCAN+rVV10": 4.12, "PBE0-D3(BJ)": 5.89}}, "products": {"distances_Å": {"M–X": 1.88, "M–Y": 2.12, "Y–H": 2.63, "X–H": 1.0}, "Bader_charges": {"M": 3.15, "X": -1.57, "Y": -0.74, "H": 0.68}, "Y's_neighbours_Å": "Si 2.12", "gap_at_Γ_eV": {"r²SCAN+rVV10": 4.21, "PBE0-D3(BJ)": 6.0}}, "atoms_about_M_at_the_top_Å": "Si(M) 0.00 0.00 0.00; O 1.28 -0.29 0.95; O -1.20 -0.40 1.03; N 0.24 1.56 -0.74; O(X) -0.91 -0.63 -1.35; H(H) -0.29 -1.47 -1.67; Si 1.18 1.21 -2.20; Si -2.43 0.67 1.16; Cl(Y) 1.17 -2.20 -1.36; Si 1.23 -0.43 2.58; Si -2.62 -0.76 -1.40; N -3.39 0.24 -0.22; O 0.41 0.36 -3.36; N -2.69 -2.43 -1.38; O 3.71 -1.52 0.06; Si 3.76 -0.77 -1.36; N -3.09 -0.12 -2.93", "rates": {"25 °C": {"log10_prefactor_per_s": 12.9, "log10_rate_once_there_per_s": 6.3, "log10_rate_at_1_bar_per_s": -1.1, "its_range_over_the_methods": [-7.5, -1.1], "free_energy_of_reaction_eV": 0.27}, "400 °C": {"log10_prefactor_per_s": 12.7, "log10_rate_once_there_per_s": 9.8, "log10_rate_at_1_bar_per_s": 2.3, "its_range_over_the_methods": [-0.6, 2.3], "free_energy_of_reaction_eV": 0.88}, "900 °C": {"log10_prefactor_per_s": 12.6, "log10_rate_once_there_per_s": 10.9, "log10_rate_at_1_bar_per_s": 3.5, "its_range_over_the_methods": [1.9, 3.5], "free_energy_of_reaction_eV": 1.66}}}}, {"cell": 1, "atoms_M_and_X": [99, 64], "chosen_for": "being typical", "outcome": "The path has one saddle. With the rest of the film held, the reacting atoms have no unstable vibration at the top, so their softest stands in for it, and any rate is rougher.", "over_the_free_gas_and_the_bare_film_eV": {"before the top": {"r²SCAN+rVV10": -0.06, "r²SCAN": 0.31, "rev-vdW-DF2": 0.01, "PBE0-D3(BJ)": -0.08}, "top": {"r²SCAN+rVV10": 2.94, "r²SCAN": 3.32, "rev-vdW-DF2": 2.78, "PBE0-D3(BJ)": 2.83}, "products": {"r²SCAN+rVV10": 1.15, "r²SCAN": 1.53, "rev-vdW-DF2": 1.07, "PBE0-D3(BJ)": 1.04}}, "barrier_eV": {"r²SCAN+rVV10": 3.0, "r²SCAN": 3.01, "rev-vdW-DF2": 2.76, "PBE0-D3(BJ)": 2.91}, "r²SCAN+rVV10": {"zero-point_energies_to_add_eV": {"before the top": 0.06, "top": 0.13, "products": 0.16}, "bare_film": {"M's_neighbours_Å": "O 1.64, N 1.74, N 1.80, N 1.82", "X's_neighbours_Å": "Si 1.64, Si 1.64", "angles_at_X_from_M_degrees": [126], "distances_Å": {"M–X": 1.64}, "Bader_charges": {"M": 3.12, "X": -1.63}, "gap_at_Γ_eV": {"r²SCAN+rVV10": 4.11, "PBE0-D3(BJ)": 5.91}}, "before the top": {"distances_Å": {"M–X": 1.66, "M–Y": 4.04, "Y–H": 1.32, "X–H": 1.65}, "Bader_charges": {"M": 3.11, "X": -1.62, "Y": -0.43, "H": 0.41}, "Y's_neighbours_Å": "H 1.32", "gap_at_Γ_eV": {"r²SCAN+rVV10": 4.16, "PBE0-D3(BJ)": 5.94}}, "top": {"distances_Å": {"M–X": 2.19, "M–Y": 2.24, "Y–H": 2.39, "X–H": 0.97}, "Bader_charges": {"M": 2.97, "X": -1.46, "Y": -0.73, "H": 0.64}, "gap_at_Γ_eV": {"r²SCAN+rVV10": 4.07, "PBE0-D3(BJ)": 5.85}}, "products": {"distances_Å": {"M–X": 3.69, "M–Y": 2.12, "Y–H": 2.66, "X–H": 0.97}, "Bader_charges": {"M": 3.02, "X": -1.5, "Y": -0.77, "H": 0.66}, "Y's_neighbours_Å": "Si 2.12, Si 2.41", "other_bonds_changed": {"made": {"O–Si": 1, "O(X)–Si": 1, "Si–Cl(Y)": 1}}, "gap_at_Γ_eV": {"r²SCAN+rVV10": 4.22, "PBE0-D3(BJ)": 6.0}}, "atoms_about_M_at_the_top_Å": "Si(M) 0.00 0.00 0.00; N 0.40 -1.71 -0.25; N -0.20 0.46 -1.76; N -1.63 0.18 0.85; O(X) 0.55 0.57 2.04; Cl(Y) 1.77 1.38 -0.06; H(H) 0.50 1.54 1.96; Si 0.11 -2.02 -1.97; N -1.11 2.62 -0.25; Si -1.32 1.80 -1.79; Si -2.39 1.66 0.36; N 1.49 -1.72 2.24; Si 2.02 -0.11 2.53; O -1.18 -1.48 3.11; O 2.68 0.94 -2.70; O 1.97 0.55 4.05", "rates": {"25 °C": {"log10_prefactor_per_s": 11.2, "log10_rate_once_there_per_s": -39.5, "log10_rate_at_1_bar_per_s": -46.8, "its_range_over_the_methods": [-53.3, -44.1], "free_energy_of_reaction_eV": 1.76}, "400 °C": {"log10_prefactor_per_s": 12.0, "log10_rate_once_there_per_s": -10.5, "log10_rate_at_1_bar_per_s": -18.0, "its_range_over_the_methods": [-20.8, -16.8], "free_energy_of_reaction_eV": 2.35}, "900 °C": {"log10_prefactor_per_s": 12.2, "log10_rate_once_there_per_s": -0.7, "log10_rate_at_1_bar_per_s": -8.1, "its_range_over_the_methods": [-9.7, -7.4], "free_energy_of_reaction_eV": 3.11}}}}, {"cell": 2, "atoms_M_and_X": [89, 60], "chosen_for": "being typical", "outcome": "By DFT, the molecule splits at another bond first, so only these products are given, as DFT relaxed them from the potential's.", "over_the_free_gas_and_the_bare_film_eV": {"products": {"r²SCAN+rVV10": 1.48, "r²SCAN": 1.86, "rev-vdW-DF2": 1.47, "PBE0-D3(BJ)": 1.4}}, "r²SCAN+rVV10": {"zero-point_energies_to_add_eV": {"products": 0.15}, "bare_film": {"M's_neighbours_Å": "O 1.61, O 1.63, N 1.66, N 1.76", "X's_neighbours_Å": "Si 1.63, Si 1.63", "angles_at_X_from_M_degrees": [135], "distances_Å": {"M–X": 1.63}, "Bader_charges": {"M": 3.2, "X": -1.64}, "gap_at_Γ_eV": {"r²SCAN+rVV10": 3.6, "PBE0-D3(BJ)": 5.38}}, "products": {"distances_Å": {"M–X": 2.87, "M–Y": 2.02, "Y–H": 3.16, "X–H": 0.98}, "Bader_charges": {"M": 3.1, "X": -1.49, "Y": -0.78, "H": 0.65}, "Y's_neighbours_Å": "Si 2.02", "gap_at_Γ_eV": {"r²SCAN+rVV10": 3.64, "PBE0-D3(BJ)": 5.41}}, "atoms_about_M_in_the_products_Å": "Si(M) 0.00 0.00 0.00; O 1.11 -1.20 -0.23; N 0.99 0.89 1.03; N -1.50 0.42 0.78; Cl(Y) -0.42 0.20 -1.96; H(H) 2.20 1.11 -0.45; O(X) 2.09 1.42 -1.37; Si 1.51 0.23 2.52; Si -2.64 -0.75 1.20; Si 0.85 2.48 1.65; Si 2.21 -1.72 -1.38; Si 1.53 2.96 -1.33; N 1.61 3.36 0.34; O 0.06 3.26 -1.96; O -3.08 -0.39 -2.92; N 3.28 -0.98 -2.57; N -1.92 2.11 -3.41; O 2.47 3.77 -2.36; N 4.18 1.89 -3.14", "rates": {"25 °C": {"free_energy_of_reaction_eV": 2.07}, "400 °C": {"free_energy_of_reaction_eV": 2.66}, "900 °C": {"free_energy_of_reaction_eV": 3.41}}}}, {"cell": 3, "atoms_M_and_X": [99, 55], "chosen_for": "being typical", "outcome": "The path has one saddle. M and X stay bonded in the products.", "over_the_free_gas_and_the_bare_film_eV": {"before the top": {"r²SCAN+rVV10": 1.99, "r²SCAN": 2.37, "rev-vdW-DF2": 1.97, "PBE0-D3(BJ)": 1.81}, "top": {"r²SCAN+rVV10": 3.22, "r²SCAN": 3.61, "rev-vdW-DF2": 3.13, "PBE0-D3(BJ)": 3.02}, "products": {"r²SCAN+rVV10": 1.61, "r²SCAN": 1.99, "rev-vdW-DF2": 1.58, "PBE0-D3(BJ)": 1.41}}, "barrier_eV": {"r²SCAN+rVV10": 1.23, "r²SCAN": 1.24, "rev-vdW-DF2": 1.16, "PBE0-D3(BJ)": 1.21}, "r²SCAN+rVV10": {"zero-point_energies_to_add_eV": {"before the top": 0.11, "top": 0.15, "products": 0.16}, "top's_imaginary_wavenumber_with_the_rest_of_the_film_held_per_cm": 570, "bare_film": {"M's_neighbours_Å": "O 1.59, O 1.60, O 1.64, N 1.73", "X's_neighbours_Å": "Si 1.60, Si 1.61", "angles_at_X_from_M_degrees": [145], "distances_Å": {"M–X": 1.6}, "Bader_charges": {"M": 3.23, "X": -1.65}, "gap_at_Γ_eV": {"r²SCAN+rVV10": 3.21, "PBE0-D3(BJ)": 4.96}}, "before the top": {"distances_Å": {"M–X": 1.61, "M–Y": 3.17, "Y–H": 1.3, "X–H": 2.63}, "Bader_charges": {"M": 3.22, "X": -1.65, "Y": -0.39, "H": 0.33}, "Y's_neighbours_Å": "H 1.30", "gap_at_Γ_eV": {"r²SCAN+rVV10": 3.21, "PBE0-D3(BJ)": 4.96}}, "top": {"distances_Å": {"M–X": 1.73, "M–Y": 3.21, "Y–H": 2.88, "X–H": 0.97}, "Bader_charges": {"M": 3.22, "X": -1.5, "Y": -0.77, "H": 0.61}, "other_bonds_changed": {"made": {"Si–Cl(Y)": 2}}, "gap_at_Γ_eV": {"r²SCAN+rVV10": 2.95, "PBE0-D3(BJ)": 4.67}}, "products": {"distances_Å": {"M–X": 1.89, "M–Y": 2.18, "Y–H": 3.39, "X–H": 0.99}, "Bader_charges": {"M": 3.18, "X": -1.51, "Y": -0.78, "H": 0.65}, "Y's_neighbours_Å": "Si 2.18, Si 2.38", "other_bonds_changed": {"made": {"Si–Cl(Y)": 1}}, "gap_at_Γ_eV": {"r²SCAN+rVV10": 3.32, "PBE0-D3(BJ)": 5.05}}, "atoms_about_M_at_the_top_Å": "Si(M) 0.00 0.00 0.00; O -0.43 -1.04 1.10; O -0.86 0.93 -1.02; N 1.37 -0.47 -0.86; O(X) 0.29 1.37 1.01; H(H) 0.92 1.88 0.46; O -1.03 -2.03 -1.42; Si -0.31 2.31 -1.69; Si 1.59 0.24 -2.41; Si 2.46 -1.82 -0.41; Cl(Y) 2.94 0.00 1.30; Si 0.77 2.05 2.55; N 0.21 0.59 3.42; N 2.27 -2.63 1.13; N 0.27 3.59 -0.70; N 1.94 3.05 1.75; O 2.98 2.73 -0.74; Si 1.91 3.69 0.04; Si 3.05 -1.92 2.65; O 3.38 1.63 3.59; O 4.34 -1.05 3.25", "rates": {"25 °C": {"log10_prefactor_per_s": 12.1, "log10_rate_once_there_per_s": -8.7, "log10_rate_at_1_bar_per_s": -51.8, "its_range_over_the_methods": [-58.5, -48.5], "free_energy_of_reaction_eV": 2.24}, "400 °C": {"log10_prefactor_per_s": 12.7, "log10_rate_once_there_per_s": 3.4, "log10_rate_at_1_bar_per_s": -20.3, "its_range_over_the_methods": [-23.2, -18.8], "free_energy_of_reaction_eV": 2.86}, "900 °C": {"log10_prefactor_per_s": 12.9, "log10_rate_once_there_per_s": 7.6, "log10_rate_at_1_bar_per_s": -9.4, "its_range_over_the_methods": [-11.1, -8.6], "free_energy_of_reaction_eV": 3.67}}}}], "run_times": ["r²SCAN+rVV10 relaxation of the film alone, in VASP, 3 runs (110 atoms): 224 to 251 s each on 16 vCPUs (AMD EPYC, Intel Xeon).", "a search for the reaction's paths with the learned potential PET-MAD and D3(BJ), 3 runs (112 atoms): 11,396 to 13,862 s each on 8 vCPUs (AMD EPYC).", "r²SCAN+rVV10 search for the saddle and its two sides, in VASP, with the learned potential PET-MAD choosing the steps, 5 runs (112 atoms): 425 to 1,575 s each on 16 vCPUs (AMD EPYC).", "r²SCAN+rVV10 relaxation of the products, in VASP, with the learned potential PET-MAD choosing the steps, 5 runs (112 atoms): 123 to 198 s each on 16 vCPUs (AMD EPYC, Intel Xeon).", "single points in r²SCAN+rVV10, then rev-vdW-DF2, then r²SCAN, then PBE0-D3(BJ), in VASP, 17 runs (2 to 112 atoms): 176 to 1,885 s each on 16 vCPUs (AMD EPYC, Intel Xeon).", "r²SCAN+rVV10 vibrations of the reacting atoms, by finite differences, in VASP, 18 runs (110 to 112 atoms): 521 to 1,246 s each on 16 vCPUs (AMD EPYC, Intel Xeon).", "r²SCAN+rVV10 single points with no spin, opposed spins and as a triplet, in VASP, 9 runs (112 atoms): 377 to 824 s each on 16 vCPUs (AMD EPYC, Intel Xeon).", "r²SCAN+rVV10 relaxation of the film once the gas is taken out, in VASP, with the learned potential PET-MAD choosing the steps, 5 runs (110 atoms): 159 to 388 s each on 16 vCPUs (AMD EPYC, Intel Xeon).", "r²SCAN+rVV10 relaxation and vibrations of the free gas, in VASP (2 atoms): 303 s on 16 vCPUs (Intel Xeon)."]}